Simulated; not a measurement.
{"formula": "Sr2YCoO6", "space_group": "I4/mmm", "property": "refractive index and optical absorption", "method": {"name": "r²SCAN+U by independent particles, moved to HSE06's gap, without excitons, local fields, phonons or spin–orbit coupling", "program": "dft", "known_error": "We have no test on magnets, and in our tests on 54 other crystals with direct gaps over 1.2 eV, it missed the refractive index measured below the gap by 3% on average."}, "notes": ["The onsets share the error of HSE06's gap. In our tests on 44 magnetic insulators of 3d metals, HSE06 missed the measured gap, mostly an edge of absorption, by 0.7 eV on average, and was usually too wide.", "The remaining notes are on the crystal's structure and ground state.", "In our tests on oxides, the gap in r²SCAN with a U missed measured ones by 0.5 eV on average, and was about as often too wide as too narrow.", "r²SCAN+U can choose the wrong magnetic order, or give one to a crystal that really has none."], "caution": "Some of these results are doubtful; see the notes after them.", "structure": {"cell": {"a": 5.716, "c": 7.912}, "sites": [["Sr", "4d", 0, 0.5, 0.25], ["Y", "2a", 0, 0, 0], ["Co", "2b", 0, 0, 0.5], ["O", "4e", 0, 0, 0.2754], ["O", "8h", 0.2677, 0.2677, 0]], "relaxed_in": "r²SCAN+U (U = 2.3 eV on Co)", "starting_structure": "a calculated one from the Materials Project"}, "values": {"refractive_index_at_long_wavelengths": 2.51, "electronic_permittivity": 6.3, "refractive_index_at_589_nm": 3.1, "refractive_index_at_589_nm_by_polarisation": {"across c": 2.97, "along c": 3.35}, "birefringence_at_long_wavelengths": 0.089, "birefringence_at_589_nm": 0.378, "abbe_number": null, "onset_of_direct_absorption_at_1_per_μm_eV": 2.05, "onset_above_band_gap_eV": 0.21, "onset_of_direct_absorption_at_10_per_μm_eV": 2.43, "direct_absorption_at_589_nm_per_μm": 2.4, "efficiency_of_an_ideal_solar_cell_0.5_μm_thick_by_direct_absorption_percent": 19.5}, "ground_state": {"method": "r²SCAN+U", "program": "dft", "energy_above_hull_meV_per_atom": 106, "magnetic_order": "antiferromagnetic"}, "notes_on_the_results": {"notes": ["Every transition is moved up by 1.06 eV, which makes the least direct gap 1.84 eV, as in HSE06. That is also its band gap.", "The transition across r²SCAN+U's least direct gap is forbidden or nearly so: its Kane energy 2|p|²/m is under 0.01 eV. The first transition at that point whose mean Kane energy is 1 eV or more lies 0.55 eV higher.", "Some polarisation reaches 1 per μm at 2.03 eV, and at 2.29 eV all of them do, a spread of 0.26 eV. By axis, it is first reached at 2.29 eV across c and 2.03 eV along c.", "Up to 9 eV, the mean ε₂, smoothed by 0.1 eV, has peaks of 12 at 3.0 eV and 4.0 at 5.4 eV.", "Light of 589 nm lies above the direct gap, so the index there is the real part of a complex one, which we haven't tested and which can change fast with the wavelength. The mean index rises by 0.6081 from 656 to 486 nm, for an Abbe number of 3.5, which doesn't count, since the crystal absorbs at or near those wavelengths.", "Sunlight (AM1.5G) offers 18.5 mA/cm² above the band gap of 1.84 eV, of which a film 500 nm thick on a mirror, with no reflection at its front, absorbs 13.8. With only the radiative loss of a perfect absorber with that gap, a film's efficiency would be 19.5%. That is as uncertain as the absorption near the edge.", "The shift exceeds the gap that it corrects, so the strength of the absorption near the edge is uncertain. Where that absorption is strong, the index is uncertain too, even at long wavelengths. In a magnet one shift for all transitions is crude, and those within an ion's own shell, which colour many such crystals, are missing."]}, "run_times": {"this_property": ["HSE06 single point with band energies (20 atoms, 32 k-points, bands at 3 k-points, spin-polarised): 36 s on 16 vCPUs (AMD EPYC).", "r²SCAN+U single point with independent-particle optics (20 atoms, 150 k-points, 75-point k-mesh for the optics, 182 bands, k·p interpolation between the k-points, spin-polarised): 41 s on 16 vCPUs (AMD EPYC).", "r²SCAN+U single point with independent-particle optics (20 atoms, 150 k-points, 1 k-point for the optics, 66 empty bands, spin-polarised): 41 s on 16 vCPUs (AMD EPYC).", "Together these used 31 vCPU-minutes."]}}